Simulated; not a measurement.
{"material": "ZrGe₂ on diamond(110)", "family": "contacts to diamond", "design": {"semiconductor": "diamond", "face": "(110)", "contact": "ZrGe2", "termination": null}, "name": "ZrGe₂ on diamond(110)", "semiconductor": "diamond", "semiconductor_face": "(110)", "contact": "ZrGe2", "contact_structure": "C49", "contact_space_group": "Cmcm", "spin": "none, so any magnetic order is left out", "terminating_element": null, "segregated_element": null, "method": "Periodic cells of alternating semiconductor and contact, each with two interfaces and its own orientation of the contact, which takes the strain. The learned potential PET-MAD chose each cell's endings and arrangement. Our DFT code then relaxed all but the semiconductor's middle in r²SCAN (PAW, 480 eV). A barrier joins r²SCAN's Fermi level to the bulk's HSE06 band edges through the electrostatic potential in that middle, with spin–orbit coupling in the valence edge. It and the interface energy are means of the cell's two interfaces. The interface energy is against the bulk semiconductor and the strained contact, whose strain energy is the learned potential's, at the chemical potentials given, which are in the middle of any range that is left free, and against the pure element for any added atoms. That with no reservoir has each cell at the potentials that favour it least, of those that the two crystals allow. A relaxation has settled once its forces are under 0.12 eV/Å and the next step promises under 0.03 eV, or once they are under 0.35 eV/Å and two steps have gained under 0.03 eV.", "check_against_measurements": {"summary": "This method failed its comparison with measurements on such contacts. Against published hole barriers of 38 contacts on bare or terminated diamond, it was 0.62 eV off (root mean square), and 0.31 eV too high on average. The difference between two contacts or terminations was 0.66 eV off, which ties with the 0.67 eV of predicting none. Compounds and interface energies are unchecked. That comparison came before terminated faces were made to keep their order, and a rerun of most of those cases was no better. The calculated gap is 5.30 eV, against a measured 5.47 (as quoted by Baumann and Nemanich, Journal of Applied Physics 83, 2072, 1998). So these values are this method's, and aren't known to be a real contact's.", "properties": {}}, "notes": ["every interface is clean and at 0 K; the search lets the outer 3 to 4 Å of each crystal mix, which for a reactive metal can take up most or all of the contact, as that may be only 11 Å thick", "the search is short and can miss the lowest arrangement, and the barriers have no image lowering or band bending", "the k-mesh is shifted to leave out the zone's centre, so states at a band's very edge aren't sampled; a negative barrier means that the Fermi level lies in the band, and its size is rough", "VASP supplied the band edges' small steps from the k-mesh to the true extrema, and the spin–orbit shift"], "electron_barrier_eV": 4.48, "hole_barrier_eV": 0.82, "hse06_band_gap_eV": 5.3, "interface_energy_J_per_m2": 3.5, "interface_energy_with_no_reservoir_J_per_m2": 4.06, "values_are": "means over the cells", "cells_without_a_result": 0, "barrier_standard_error_eV": 0.1, "barrier_standard_error_is": "from the 0.14 eV by which such a contact's cells usually scatter", "chemical_potentials_against_the_elements_eV": {"C": 0.0, "Zr": -0.94, "Ge": -0.47}, "cells": [{"contact_face": "(010)", "contact_strains_percent": [-0.9, -5.6], "area_angstrom2": 53.8, "formula": "C156Ge24Zr16", "electron_barrier_eV": 4.45, "hole_barrier_eV": 0.84, "interface_energy_J_per_m2": 3.44, "k_mesh": [4, 4, 1], "largest_force_eV_per_angstrom": 0.23, "relaxation_settled": true, "thickest_mixed_layer_angstrom": 0.0, "contact_atoms": 40, "contact_atoms_over_3.6_angstrom_from_the_semiconductors": 24, "structure_from_the_learned_potential": {"lattice_angstrom": [[0.0, 7.121, 0.0], [-7.553, 0.0, 0.0], [-3.132, 1.795, 30.294]], "species": ["Ge", "Ge", "Ge", "Ge", "Ge", "Ge", "Zr", "Zr", "Zr", "Zr", "Ge", "Ge", "C", "C", "C", "C", "C", "C", "C", "C", "C", "C", "C", "C", "C", "C", "C", "C", "C", "C", "C", "C", "C", "C", "C", "C", "C", "C", "C", "C", "C", "C", "C", "C", "C", "C", "C", "C", "C", "C", "C", "C", "C", "C", "C", "C", "C", "C", "C", "C", "C", "C", "C", "C", "C", "C", "C", "C", "C", "C", "C", "C", "C", "C", "C", "C", "C", "C", "C", "C", "C", "C", "C", "C", "C", "C", "C", "C", "C", "C", "C", "C", "C", "C", "C", "C", "C", "C", "C", "C", "C", "C", "C", "C", "C", "C", "C", "C", "C", "C", "C", "C", "C", "C", "C", "C", "C", "C", "C", "C", "C", "C", "C", "C", "C", "C", "C", "C", "C", "C", "C", "C", "C", "C", "C", "C", "C", "C", "C", "C", "C", "C", "C", "C", "C", "C", "C", "C", "C", "C", "C", "C", "C", "C", "C", "C", "C", "C", "C", "C", "C", "C", "C", "C", "C", "C", "C", "C", "Ge", "Ge", "Zr", "Zr", "Zr", "Zr", "Ge", "Ge", "Ge", "Ge", "Ge", "Ge", "Zr", "Zr", "Zr", "Zr", "Ge", "Ge", "Ge", "Ge", "Ge", "Ge", "Ge", "Ge", "Zr", "Zr", "Zr", "Zr"], "cartesian_positions_angstrom": [[0.002, 2.635, -11.87], [0.002, 6.196, -11.87], [-3.766, 2.582, -10.975], [-3.766, 6.143, -10.974], [-0.002, 0.885, -10.101], [-0.002, 4.447, -10.101], [-5.908, 6.242, -8.897], [-1.65, 6.238, -8.902], [-1.65, 2.679, -8.905], [-5.907, 2.681, -8.901], [-3.776, 4.386, -8.734], [-3.776, 0.825, -8.735], [-0.001, 6.181, -6.968], [-7.551, 2.62, -6.975], [-6.285, 1.819, -6.882], [-6.287, 5.381, -6.88], [-1.266, 5.376, -6.882], [-1.265, 1.822, -6.884], [-3.775, 1.835, -6.874], [-3.779, 5.391, -6.869], [-5.033, 6.202, -6.846], [-2.519, 2.641, -6.85], [-2.521, 6.195, -6.848], [-5.032, 2.64, -6.852], [-0.002, 3.572, -5.705], [-7.553, 0.016, -5.698], [-6.294, 0.877, -5.689], [-1.258, 4.436, -5.687], [-6.296, 4.432, -5.692], [-1.26, 0.876, -5.692], [-3.774, 0.882, -5.663], [-3.777, 4.437, -5.658], [-5.035, 0.016, -5.658], [-2.517, 0.011, -5.662], [-2.515, 3.574, -5.66], [-5.037, 3.57, -5.662], [-7.554, 2.671, -4.423], [0.002, 6.228, -4.421], [-6.3, 1.78, -4.406], [-1.255, 5.341, -4.406], [-3.78, 1.784, -4.398], [-6.292, 5.34, -4.411], [-3.775, 5.345, -4.397], [-1.255, 1.779, -4.409], [-5.033, 6.236, -4.399], [-2.515, 6.234, -4.399], [-2.518, 2.672, -4.4], [-5.04, 2.674, -4.398], [0.0, 0.0, -3.147], [-1.259, 4.451, -3.147], [0.0, 3.561, -3.147], [-1.259, 0.89, -3.147], [-5.036, 0.0, -3.147], [-6.294, 4.451, -3.147], [-5.036, 3.561, -3.147], [-6.294, 0.89, -3.147], [-2.518, 0.0, -3.147], [-3.777, 4.451, -3.147], [-2.518, 3.561, -3.147], [-3.777, 0.89, -3.147], [-6.294, 1.78, -1.888], [0.0, 6.231, -1.888], [-6.294, 5.341, -1.888], [0.0, 2.67, -1.888], [-3.777, 1.78, -1.888], [-5.036, 6.231, -1.888], [-3.777, 5.341, -1.888], [-5.036, 2.67, -1.888], [-1.259, 1.78, -1.888], [-2.518, 6.231, -1.888], [-1.259, 5.341, -1.888], [-2.518, 2.67, -1.888], [-5.036, 3.561, -0.629], [-6.294, 0.89, -0.629], [-5.036, 0.0, -0.629], [-6.294, 4.451, -0.629], [-2.518, 3.561, -0.629], [-3.777, 0.89, -0.629], [-2.518, 0.0, -0.629], [-3.777, 4.451, -0.629], [0.0, 3.561, -0.629], [-1.259, 0.89, -0.629], [0.0, 0.0, -0.629], [-1.259, 4.451, -0.629], [-3.777, 5.341, 0.629], [-5.036, 2.67, 0.629], [-3.777, 1.78, 0.629], [-5.036, 6.231, 0.629], [-1.259, 5.341, 0.629], [-2.518, 2.67, 0.629], [-1.259, 1.78, 0.629], [-2.518, 6.231, 0.629], [-6.294, 5.341, 0.629], [-7.553, 2.67, 0.629], [-6.294, 1.78, 0.629], [-7.553, 6.231, 0.629], [-2.518, 0.0, 1.888], [-3.777, 4.451, 1.888], [-2.518, 3.561, 1.888], [-3.777, 0.89, 1.888], [0.0, 0.0, 1.888], [-1.259, 4.451, 1.888], [0.0, 3.561, 1.888], [-1.259, 0.89, 1.888], [-5.036, 0.0, 1.888], [-6.294, 4.451, 1.888], [-5.036, 3.561, 1.888], [-6.294, 0.89, 1.888], [-1.259, 1.78, 3.147], [-2.518, 6.231, 3.147], [-1.259, 5.341, 3.147], [-2.518, 2.67, 3.147], [-6.294, 1.78, 3.147], [-7.553, 6.231, 3.147], [-6.294, 5.341, 3.147], [-7.553, 2.67, 3.147], [-3.777, 1.78, 3.147], [-5.036, 6.231, 3.147], [-3.777, 5.341, 3.147], [-5.036, 2.67, 3.147], [-7.554, 3.558, 4.402], [-1.262, 4.452, 4.406], [-2.515, -0.002, 4.406], [-7.551, 0.003, 4.396], [-2.523, 3.562, 4.398], [-1.257, 0.892, 4.401], [-3.776, 0.888, 4.41], [-6.295, 4.45, 4.406], [-3.781, 4.456, 4.412], [-5.034, 0.001, 4.413], [-6.29, 0.89, 4.411], [-5.037, 3.559, 4.416], [-7.555, 2.668, 5.659], [-7.544, 6.239, 5.656], [-2.523, 2.676, 5.657], [-1.266, 1.782, 5.66], [-6.289, 5.337, 5.671], [-3.773, 1.773, 5.675], [-1.252, 5.348, 5.661], [-2.522, 6.232, 5.663], [-6.286, 1.784, 5.672], [-3.79, 5.346, 5.675], [-5.043, 6.235, 5.682], [-5.024, 2.666, 5.688], [0.001, 0.017, 6.916], [-7.558, 3.574, 6.915], [-1.258, 0.878, 6.923], [-2.519, 3.572, 6.922], [-2.516, 0.013, 6.924], [-1.261, 4.44, 6.923], [-6.291, 0.867, 6.946], [-6.297, 4.425, 6.944], [-3.776, 0.867, 6.952], [-3.776, 4.434, 6.95], [-5.032, 0.008, 6.964], [-5.034, 3.57, 6.968], [-0.006, 6.2, 8.099], [-2.516, 2.634, 8.106], [-0.002, 2.637, 8.098], [-2.518, 6.201, 8.109], [-1.259, 1.83, 8.13], [-6.309, 5.372, 8.136], [-6.3, 1.816, 8.136], [-1.264, 5.392, 8.13], [-3.766, 5.376, 8.143], [-3.768, 1.814, 8.142], [-5.038, 6.171, 8.226], [-5.033, 2.615, 8.232], [-1.262, 0.829, 9.978], [-1.262, 4.39, 9.978], [-6.686, 6.248, 10.154], [-6.685, 2.687, 10.154], [-3.393, 2.688, 10.161], [-3.394, 6.249, 10.162], [-5.038, 0.895, 11.359], [-5.038, 4.456, 11.359], [-1.275, 6.157, 12.232], [-1.275, 2.596, 12.231], [-5.046, 6.206, 13.133], [-5.046, 2.646, 13.133], [-3.044, 0.856, 13.558], [-7.05, 0.857, 13.514], [-3.044, 4.417, 13.558], [-7.05, 4.417, 13.514], [-5.062, 0.854, 15.752], [-1.227, 0.85, 15.767], [-5.062, 4.415, 15.752], [-1.227, 4.411, 15.767], [-3.108, 2.635, 15.796], [-6.945, 2.63, 15.783], [-3.108, 6.195, 15.796], [-6.945, 6.19, 15.783], [-5.129, 2.64, 17.992], [-1.126, 2.639, 18.038], [-5.129, 6.2, 17.992], [-1.126, 6.2, 18.038]]}, "structure_relaxed_in_r2scan": {"lattice_angstrom": [[0.0, 7.121, 0.0], [-7.553, 0.0, 0.0], [-3.144, 1.799, 30.137]], "species": ["Ge", "Ge", "Ge", "Ge", "Ge", "Ge", "Zr", "Zr", "Zr", "Zr", "Ge", "Ge", "C", "C", "C", "C", "C", "C", "C", "C", "C", "C", "C", "C", "C", "C", "C", "C", "C", "C", "C", "C", "C", "C", "C", "C", "C", "C", "C", "C", "C", "C", "C", "C", "C", "C", "C", "C", "C", "C", "C", "C", "C", "C", "C", "C", "C", "C", "C", "C", "C", "C", "C", "C", "C", "C", "C", "C", "C", "C", "C", "C", "C", "C", "C", "C", "C", "C", "C", "C", "C", "C", "C", "C", "C", "C", "C", "C", "C", "C", "C", "C", "C", "C", "C", "C", "C", "C", "C", "C", "C", "C", "C", "C", "C", "C", "C", "C", "C", "C", "C", "C", "C", "C", "C", "C", "C", "C", "C", "C", "C", "C", "C", "C", "C", "C", "C", "C", "C", "C", "C", "C", "C", "C", "C", "C", "C", "C", "C", "C", "C", "C", "C", "C", "C", "C", "C", "C", "C", "C", "C", "C", "C", "C", "C", "C", "C", "C", "C", "C", "C", "C", "C", "C", "C", "C", "C", "C", "Ge", "Ge", "Zr", "Zr", "Zr", "Zr", "Ge", "Ge", "Ge", "Ge", "Ge", "Ge", "Zr", "Zr", "Zr", "Zr", "Ge", "Ge", "Ge", "Ge", "Ge", "Ge", "Ge", "Ge", "Zr", "Zr", "Zr", "Zr"], "cartesian_positions_angstrom": [[0.003, 3.231, -11.671], [0.003, 6.796, -11.676], [-3.765, 3.263, -11.001], [-3.766, 6.738, -10.988], [-0.001, 1.452, -9.989], [-0.001, 5.015, -9.975], [-5.908, 6.793, -8.761], [-1.649, 6.793, -8.767], [-1.646, 3.216, -8.769], [-5.91, 3.219, -8.763], [-3.777, 4.974, -9.066], [-3.778, 1.432, -9.25], [-0.001, 6.179, -6.945], [-7.554, 2.614, -6.946], [-6.279, 1.774, -6.93], [-6.28, 5.344, -6.93], [-1.274, 5.345, -6.929], [-1.276, 1.775, -6.931], [-3.776, 1.891, -6.776], [-3.776, 5.432, -6.824], [-5.032, 6.198, -6.838], [-2.523, 2.632, -6.836], [-2.52, 6.198, -6.839], [-5.03, 2.63, -6.834], [0.001, 3.546, -5.7], [-7.554, -0.01, -5.7], [-6.298, 0.863, -5.685], [-1.252, 4.426, -5.69], [-6.3, 4.428, -5.689], [-1.257, 0.864, -5.686], [-3.777, 0.862, -5.674], [-3.779, 4.433, -5.673], [-5.039, 0.006, -5.652], [-2.515, 0.006, -5.651], [-2.515, 3.577, -5.654], [-5.04, 3.574, -5.65], [-7.555, 2.664, -4.412], [0.0, 6.228, -4.414], [-6.301, 1.776, -4.418], [-1.251, 5.336, -4.417], [-3.775, 1.797, -4.399], [-6.302, 5.337, -4.416], [-3.777, 5.353, -4.402], [-1.256, 1.776, -4.418], [-5.042, 6.23, -4.394], [-2.511, 6.228, -4.394], [-2.513, 2.674, -4.398], [-5.04, 2.67, -4.395], [0.0, 0.0, -3.147], [-1.259, 4.451, -3.147], [0.0, 3.561, -3.147], [-1.259, 0.89, -3.147], [-5.036, 0.0, -3.147], [-6.294, 4.451, -3.147], [-5.036, 3.561, -3.147], [-6.294, 0.89, -3.147], [-2.518, 0.0, -3.147], [-3.777, 4.451, -3.147], [-2.518, 3.561, -3.147], [-3.777, 0.89, -3.147], [-6.294, 1.78, -1.888], [0.0, 6.231, -1.888], [-6.294, 5.341, -1.888], [0.0, 2.67, -1.888], [-3.777, 1.78, -1.888], [-5.036, 6.231, -1.888], [-3.777, 5.341, -1.888], [-5.036, 2.67, -1.888], [-1.259, 1.78, -1.888], [-2.518, 6.231, -1.888], [-1.259, 5.341, -1.888], [-2.518, 2.67, -1.888], [-5.036, 3.561, -0.629], [-6.294, 0.89, -0.629], [-5.036, 0.0, -0.629], [-6.294, 4.451, -0.629], [-2.518, 3.561, -0.629], [-3.777, 0.89, -0.629], [-2.518, 0.0, -0.629], [-3.777, 4.451, -0.629], [0.0, 3.561, -0.629], [-1.259, 0.89, -0.629], [0.0, 0.0, -0.629], [-1.259, 4.451, -0.629], [-3.777, 5.341, 0.629], [-5.036, 2.67, 0.629], [-3.777, 1.78, 0.629], [-5.036, 6.231, 0.629], [-1.259, 5.341, 0.629], [-2.518, 2.67, 0.629], [-1.259, 1.78, 0.629], [-2.518, 6.231, 0.629], [-6.294, 5.341, 0.629], [-7.553, 2.67, 0.629], [-6.294, 1.78, 0.629], [-7.553, 6.231, 0.629], [-2.518, 0.0, 1.888], [-3.777, 4.451, 1.888], [-2.518, 3.561, 1.888], [-3.777, 0.89, 1.888], [0.0, 0.0, 1.888], [-1.259, 4.451, 1.888], [0.0, 3.561, 1.888], [-1.259, 0.89, 1.888], [-5.036, 0.0, 1.888], [-6.294, 4.451, 1.888], [-5.036, 3.561, 1.888], [-6.294, 0.89, 1.888], [-1.259, 1.78, 3.147], [-2.518, 6.231, 3.147], [-1.259, 5.341, 3.147], [-2.518, 2.67, 3.147], [-6.294, 1.78, 3.147], [-7.553, 6.231, 3.147], [-6.294, 5.341, 3.147], [-7.553, 2.67, 3.147], [-3.777, 1.78, 3.147], [-5.036, 6.231, 3.147], [-3.777, 5.341, 3.147], [-5.036, 2.67, 3.147], [-7.555, 3.561, 4.401], [-1.26, 4.452, 4.409], [-2.52, 0.003, 4.4], [-7.552, 0.002, 4.4], [-2.518, 3.562, 4.401], [-1.258, 0.89, 4.407], [-3.778, 0.891, 4.411], [-6.294, 4.447, 4.408], [-3.778, 4.45, 4.41], [-5.034, -0.001, 4.41], [-6.292, 0.888, 4.409], [-5.035, 3.56, 4.411], [-7.548, 2.674, 5.656], [-7.548, 6.235, 5.655], [-2.521, 2.673, 5.656], [-1.258, 1.796, 5.659], [-6.292, 5.336, 5.673], [-3.783, 1.784, 5.674], [-1.259, 5.36, 5.659], [-2.523, 6.237, 5.656], [-6.289, 1.779, 5.673], [-3.785, 5.345, 5.67], [-5.041, 6.228, 5.675], [-5.038, 2.669, 5.678], [0.006, 0.021, 6.907], [-7.549, 3.581, 6.908], [-1.258, 0.875, 6.935], [-2.525, 3.58, 6.908], [-2.523, 0.022, 6.909], [-1.261, 4.433, 6.935], [-6.288, 0.875, 6.949], [-6.289, 4.434, 6.949], [-3.782, 0.876, 6.949], [-3.781, 4.439, 6.946], [-5.034, -0.004, 6.956], [-5.033, 3.558, 6.958], [-0.004, 6.204, 8.094], [-2.513, 2.645, 8.097], [-0.003, 2.645, 8.095], [-2.513, 6.204, 8.096], [-1.258, 1.893, 8.057], [-6.309, 5.347, 8.19], [-6.31, 1.788, 8.19], [-1.258, 5.458, 8.045], [-3.761, 5.35, 8.189], [-3.761, 1.79, 8.189], [-5.035, 6.188, 8.204], [-5.036, 2.627, 8.204], [-1.256, 1.44, 10.412], [-1.257, 5.005, 10.454], [-6.681, 6.803, 10.025], [-6.682, 3.248, 10.024], [-3.386, 3.245, 10.028], [-3.383, 6.803, 10.031], [-5.034, 1.471, 11.232], [-5.033, 5.033, 11.236], [-1.269, 6.806, 12.258], [-1.269, 3.226, 12.255], [-5.037, 6.809, 12.931], [-5.038, 3.249, 12.927], [-3.07, 1.469, 13.477], [-7.01, 1.467, 13.444], [-3.066, 5.026, 13.472], [-7.015, 5.025, 13.437], [-5.05, 1.472, 15.688], [-1.24, 1.47, 15.672], [-5.05, 5.025, 15.686], [-1.24, 5.025, 15.671], [-3.13, 3.249, 15.711], [-6.937, 3.247, 15.718], [-3.127, 6.809, 15.698], [-6.938, 6.808, 15.714], [-5.124, 3.249, 17.931], [-1.152, 3.248, 17.962], [-5.103, 6.81, 17.903], [-1.175, 6.809, 17.935]]}}, {"contact_face": "(010)", "contact_strains_percent": [0.1, -6.6], "area_angstrom2": 53.8, "formula": "C180Ge24Zr16", "electron_barrier_eV": 4.5, "hole_barrier_eV": 0.8, "interface_energy_J_per_m2": 3.57, "k_mesh": [4, 4, 1], "largest_force_eV_per_angstrom": 0.218, "relaxation_settled": true, "thickest_mixed_layer_angstrom": 0.0, "contact_atoms": 40, "contact_atoms_over_3.6_angstrom_from_the_semiconductors": 24, "structure_from_the_learned_potential": {"lattice_angstrom": [[0.0, 7.121, 0.0], [-7.553, 0.0, 0.0], [-0.64, -0.699, 33.001]], "species": ["Ge", "Ge", "Ge", "Ge", "Ge", "Ge", "Zr", "Zr", "Zr", "Zr", "Ge", "Ge", "C", "C", "C", "C", "C", "C", "C", "C", "C", "C", "C", "C", "C", "C", "C", "C", "C", "C", "C", "C", "C", "C", "C", "C", "C", "C", "C", "C", "C", "C", "C", "C", "C", "C", "C", "C", "C", "C", "C", "C", "C", "C", "C", "C", "C", "C", "C", "C", "C", "C", "C", "C", "C", "C", "C", "C", "C", "C", "C", "C", "C", "C", "C", "C", "C", "C", "C", "C", "C", "C", "C", "C", "C", "C", "C", "C", "C", "C", "C", "C", "C", "C", "C", "C", "C", "C", "C", "C", "C", "C", "C", "C", "C", "C", "C", "C", "C", "C", "C", "C", "C", "C", "C", "C", "C", "C", "C", "C", "C", "C", "C", "C", "C", "C", "C", "C", "C", "C", "C", "C", "C", "C", "C", "C", "C", "C", "C", "C", "C", "C", "C", "C", "C", "C", "C", "C", "C", "C", "C", "C", "C", "C", "C", "C", "C", "C", "C", "C", "C", "C", "C", "C", "C", "C", "C", "C", "C", "C", "C", "C", "C", "C", "C", "C", "C", "C", "C", "C", "C", "C", "C", "C", "C", "C", "C", "C", "C", "C", "C", "C", "Ge", "Ge", "Zr", "Zr", "Zr", "Zr", "Ge", "Ge", "Ge", "Ge", "Ge", "Ge", "Zr", "Zr", "Zr", "Zr", "Ge", "Ge", "Ge", "Ge", "Ge", "Ge", "Ge", "Ge", "Zr", "Zr", "Zr", "Zr"], "cartesian_positions_angstrom": [[-2.034, 1.68, -12.63], [-5.518, 1.679, -12.622], [-2.034, 5.241, -12.63], [-5.518, 5.24, -12.622], [-0.003, 5.306, -11.332], [-0.003, 1.745, -11.332], [-1.661, 7.095, -10.168], [-5.902, 7.091, -10.168], [-1.661, 3.534, -10.169], [-5.902, 3.531, -10.168], [-3.778, 1.876, -9.954], [-3.778, 5.437, -9.956], [-0.003, 0.044, -8.247], [-7.554, 3.607, -8.246], [-1.272, 0.847, -8.143], [-6.285, 0.844, -8.143], [-6.284, 4.408, -8.144], [-1.272, 4.408, -8.145], [-3.778, 4.402, -8.123], [-3.78, 0.841, -8.119], [-2.526, 0.023, -8.103], [-5.03, 0.022, -8.104], [-2.526, 3.585, -8.103], [-5.03, 3.586, -8.104], [-0.002, 2.664, -6.967], [-7.555, 6.223, -6.97], [-1.257, 5.356, -6.956], [-6.298, 1.797, -6.955], [-1.259, 1.796, -6.952], [-6.299, 5.357, -6.954], [-2.518, 6.216, -6.914], [-5.037, 6.216, -6.915], [-5.036, 2.658, -6.915], [-2.522, 2.657, -6.913], [-3.777, 5.349, -6.916], [-3.779, 1.786, -6.91], [-0.0, 3.565, -5.687], [-7.555, 7.119, -5.689], [-6.3, 0.89, -5.675], [-6.294, 4.452, -5.672], [-1.257, 4.457, -5.673], [-1.257, 0.889, -5.674], [-2.516, 7.115, -5.656], [-3.778, 0.885, -5.651], [-5.041, 7.115, -5.655], [-3.775, 4.451, -5.654], [-5.034, 3.556, -5.655], [-2.514, 3.557, -5.654], [-6.297, 1.777, -4.411], [-1.252, 1.778, -4.414], [-6.297, 5.341, -4.409], [-1.254, 5.342, -4.409], [0.002, 2.67, -4.415], [0.002, 6.23, -4.415], [-3.775, 1.783, -4.4], [-3.776, 5.344, -4.4], [-2.51, 2.667, -4.401], [-2.514, 6.227, -4.401], [-5.039, 2.668, -4.401], [-5.039, 6.228, -4.4], [0.0, 0.0, -3.147], [-1.259, 4.451, -3.147], [0.0, 3.561, -3.147], [-1.259, 0.89, -3.147], [-5.036, 0.0, -3.147], [-6.294, 4.451, -3.147], [-5.036, 3.561, -3.147], [-6.294, 0.89, -3.147], [-2.518, 0.0, -3.147], [-3.777, 4.451, -3.147], [-2.518, 3.561, -3.147], [-3.777, 0.89, -3.147], [-6.294, 1.78, -1.888], [0.0, 6.231, -1.888], [-6.294, 5.341, -1.888], [0.0, 2.67, -1.888], [-3.777, 1.78, -1.888], [-5.036, 6.231, -1.888], [-3.777, 5.341, -1.888], [-5.036, 2.67, -1.888], [-1.259, 1.78, -1.888], [-2.518, 6.231, -1.888], [-1.259, 5.341, -1.888], [-2.518, 2.67, -1.888], [-5.036, 3.561, -0.629], [-6.294, 0.89, -0.629], [-5.036, 0.0, -0.629], [-6.294, 4.451, -0.629], [-2.518, 3.561, -0.629], [-3.777, 0.89, -0.629], [-2.518, 0.0, -0.629], [-3.777, 4.451, -0.629], [0.0, 3.561, -0.629], [-1.259, 0.89, -0.629], [0.0, 0.0, -0.629], [-1.259, 4.451, -0.629], [-3.777, 5.341, 0.629], [-5.036, 2.67, 0.629], [-3.777, 1.78, 0.629], [-5.036, 6.231, 0.629], [-1.259, 5.341, 0.629], [-2.518, 2.67, 0.629], [-1.259, 1.78, 0.629], [-2.518, 6.231, 0.629], [-6.294, 5.341, 0.629], [-7.553, 2.67, 0.629], [-6.294, 1.78, 0.629], [-7.553, 6.231, 0.629], [-2.518, 0.0, 1.888], [-3.777, 4.451, 1.888], [-2.518, 3.561, 1.888], [-3.777, 0.89, 1.888], [0.0, 0.0, 1.888], [-1.259, 4.451, 1.888], [0.0, 3.561, 1.888], [-1.259, 0.89, 1.888], [-5.036, 0.0, 1.888], [-6.294, 4.451, 1.888], [-5.036, 3.561, 1.888], [-6.294, 0.89, 1.888], [-1.259, 1.78, 3.147], [-2.518, 6.231, 3.147], [-1.259, 5.341, 3.147], [-2.518, 2.67, 3.147], [-6.294, 1.78, 3.147], [-7.553, 6.231, 3.147], [-6.294, 5.341, 3.147], [-7.553, 2.67, 3.147], [-3.777, 1.78, 3.147], [-5.036, 6.231, 3.147], [-3.777, 5.341, 3.147], [-5.036, 2.67, 3.147], [-2.514, 3.559, 4.408], [-3.778, 4.446, 4.402], [-2.52, -0.002, 4.407], [-1.256, 4.452, 4.406], [-3.778, 0.889, 4.402], [-7.552, 3.56, 4.407], [-5.037, -0.002, 4.411], [0.002, -0.004, 4.406], [-1.257, 0.883, 4.398], [-6.297, 4.451, 4.408], [-5.041, 3.56, 4.411], [-6.296, 0.884, 4.407], [-2.528, 2.662, 5.659], [-1.266, 5.336, 5.665], [-2.526, 6.229, 5.66], [-5.041, 6.224, 5.666], [-3.784, 5.334, 5.657], [-7.557, 6.224, 5.665], [-3.786, 1.769, 5.663], [-1.264, 1.772, 5.654], [-7.553, 2.66, 5.662], [-5.04, 2.665, 5.668], [-6.297, 5.333, 5.676], [-6.294, 1.769, 5.674], [-2.525, 3.559, 6.909], [-3.792, 0.892, 6.923], [-1.266, 4.449, 6.916], [-2.527, 0.004, 6.912], [-3.784, 4.453, 6.913], [-1.259, 0.889, 6.912], [-7.552, 7.116, 6.926], [-5.043, 3.555, 6.93], [-5.046, 7.114, 6.924], [-0.006, 3.555, 6.922], [-6.301, 4.444, 6.948], [-6.297, 0.885, 6.948], [-2.524, 2.659, 8.166], [-3.786, 1.798, 8.177], [-3.777, 5.354, 8.175], [-1.261, 5.354, 8.171], [-2.518, 6.225, 8.171], [-1.264, 1.795, 8.169], [-5.048, 2.654, 8.213], [-7.55, 6.213, 8.208], [-0.001, 2.656, 8.21], [-5.041, 6.214, 8.208], [-6.295, 5.345, 8.227], [-6.301, 1.785, 8.226], [-3.775, 4.422, 9.364], [-3.776, 0.864, 9.362], [-1.274, 4.423, 9.361], [-1.27, 0.864, 9.358], [-2.526, 3.6, 9.376], [-2.524, 0.044, 9.382], [-0.018, 0.037, 9.401], [-5.026, 3.599, 9.405], [-0.018, 3.603, 9.401], [-5.029, 0.043, 9.399], [-6.298, 4.398, 9.501], [-6.302, 0.84, 9.5], [-2.523, 2.574, 11.202], [-2.523, 6.135, 11.203], [-4.643, 4.48, 11.43], [-0.406, 4.48, 11.427], [-0.406, 0.919, 11.427], [-4.644, 0.92, 11.429], [-6.303, 6.265, 12.587], [-6.303, 2.705, 12.587], [-4.264, 2.765, 13.88], [-4.264, 6.326, 13.88], [-0.786, 2.768, 13.882], [-0.786, 6.328, 13.882], [-6.305, 0.976, 14.923], [-6.305, 4.537, 14.923], [-2.523, 0.986, 14.949], [-2.523, 4.547, 14.949], [-4.417, 0.98, 17.093], [-4.417, 4.541, 17.093], [-0.634, 0.984, 17.118], [-0.634, 4.544, 17.118], [-6.303, 2.762, 17.14], [-6.303, 6.323, 17.14], [-2.522, 2.764, 17.167], [-2.522, 6.325, 17.167], [-4.417, 2.76, 19.315], [-4.417, 6.32, 19.315], [-0.637, 2.769, 19.337], [-0.637, 6.33, 19.337]]}, "structure_relaxed_in_r2scan": {"lattice_angstrom": [[0.0, 7.121, 0.0], [-7.553, 0.0, 0.0], [-0.62, -0.351, 33.039]], "species": ["Ge", "Ge", "Ge", "Ge", "Ge", "Ge", "Zr", "Zr", "Zr", "Zr", "Ge", "Ge", "C", "C", "C", "C", "C", "C", "C", "C", "C", "C", "C", "C", "C", "C", "C", "C", "C", "C", "C", "C", "C", "C", "C", "C", "C", "C", "C", "C", "C", "C", "C", "C", "C", "C", "C", "C", "C", "C", "C", "C", "C", "C", "C", "C", "C", "C", "C", "C", "C", "C", "C", "C", "C", "C", "C", "C", "C", "C", "C", "C", "C", "C", "C", "C", "C", "C", "C", "C", "C", "C", "C", "C", "C", "C", "C", "C", "C", "C", "C", "C", "C", "C", "C", "C", "C", "C", "C", "C", "C", "C", "C", "C", "C", "C", "C", "C", "C", "C", "C", "C", "C", "C", "C", "C", "C", "C", "C", "C", "C", "C", "C", "C", "C", "C", "C", "C", "C", "C", "C", "C", "C", "C", "C", "C", "C", "C", "C", "C", "C", "C", "C", "C", "C", "C", "C", "C", "C", "C", "C", "C", "C", "C", "C", "C", "C", "C", "C", "C", "C", "C", "C", "C", "C", "C", "C", "C", "C", "C", "C", "C", "C", "C", "C", "C", "C", "C", "C", "C", "C", "C", "C", "C", "C", "C", "C", "C", "C", "C", "C", "C", "Ge", "Ge", "Zr", "Zr", "Zr", "Zr", "Ge", "Ge", "Ge", "Ge", "Ge", "Ge", "Zr", "Zr", "Zr", "Zr", "Ge", "Ge", "Ge", "Ge", "Ge", "Ge", "Ge", "Ge", "Zr", "Zr", "Zr", "Zr"], "cartesian_positions_angstrom": [[-2.049, 1.488, -12.605], [-5.517, 1.488, -12.612], [-2.049, 5.049, -12.605], [-5.517, 5.049, -12.612], [-0.002, 5.092, -11.373], [-0.002, 1.531, -11.374], [-1.609, 6.863, -10.146], [-5.945, 6.863, -10.146], [-1.608, 3.302, -10.147], [-5.946, 3.303, -10.146], [-3.778, 1.815, -9.841], [-3.778, 5.373, -9.843], [-0.0, 0.057, -8.234], [-7.553, 3.617, -8.234], [-1.278, 0.868, -8.175], [-6.276, 0.868, -8.176], [-6.277, 4.429, -8.176], [-1.277, 4.429, -8.176], [-3.776, 4.402, -8.105], [-3.776, 0.843, -8.104], [-2.534, 0.025, -8.1], [-5.018, 0.024, -8.102], [-2.533, 3.585, -8.101], [-5.019, 3.585, -8.102], [-0.0, 2.67, -6.971], [-7.552, 6.23, -6.973], [-1.258, 5.358, -6.958], [-6.295, 1.798, -6.958], [-1.258, 1.798, -6.957], [-6.293, 5.357, -6.956], [-2.516, 6.218, -6.913], [-5.036, 6.218, -6.913], [-5.036, 2.656, -6.915], [-2.518, 2.656, -6.914], [-3.776, 5.349, -6.898], [-3.777, 1.786, -6.895], [-0.002, 3.569, -5.689], [-7.552, 7.122, -5.687], [-6.301, 0.895, -5.675], [-6.294, 4.45, -5.676], [-1.26, 4.452, -5.677], [-1.25, 0.894, -5.675], [-2.509, 7.125, -5.656], [-3.777, 0.883, -5.649], [-5.044, 7.124, -5.655], [-3.776, 4.452, -5.648], [-5.034, 3.56, -5.656], [-2.518, 3.559, -5.655], [-6.296, 1.784, -4.41], [-1.256, 1.785, -4.41], [-6.296, 5.342, -4.413], [-1.258, 5.343, -4.412], [0.001, 2.675, -4.417], [-0.0, 6.231, -4.414], [-3.777, 1.782, -4.399], [-3.776, 5.347, -4.396], [-2.515, 2.671, -4.402], [-2.514, 6.236, -4.405], [-5.037, 2.672, -4.403], [-5.039, 6.234, -4.404], [0.0, 0.0, -3.147], [-1.259, 4.451, -3.147], [0.0, 3.561, -3.147], [-1.259, 0.89, -3.147], [-5.036, 0.0, -3.147], [-6.294, 4.451, -3.147], [-5.036, 3.561, -3.147], [-6.294, 0.89, -3.147], [-2.518, 0.0, -3.147], [-3.777, 4.451, -3.147], [-2.518, 3.561, -3.147], [-3.777, 0.89, -3.147], [-6.294, 1.78, -1.888], [0.0, 6.231, -1.888], [-6.294, 5.341, -1.888], [0.0, 2.67, -1.888], [-3.777, 1.78, -1.888], [-5.036, 6.231, -1.888], [-3.777, 5.341, -1.888], [-5.036, 2.67, -1.888], [-1.259, 1.78, -1.888], [-2.518, 6.231, -1.888], [-1.259, 5.341, -1.888], [-2.518, 2.67, -1.888], [-5.036, 3.561, -0.629], [-6.294, 0.89, -0.629], [-5.036, 0.0, -0.629], [-6.294, 4.451, -0.629], [-2.518, 3.561, -0.629], [-3.777, 0.89, -0.629], [-2.518, 0.0, -0.629], [-3.777, 4.451, -0.629], [0.0, 3.561, -0.629], [-1.259, 0.89, -0.629], [0.0, 0.0, -0.629], [-1.259, 4.451, -0.629], [-3.777, 5.341, 0.629], [-5.036, 2.67, 0.629], [-3.777, 1.78, 0.629], [-5.036, 6.231, 0.629], [-1.259, 5.341, 0.629], [-2.518, 2.67, 0.629], [-1.259, 1.78, 0.629], [-2.518, 6.231, 0.629], [-6.294, 5.341, 0.629], [-7.553, 2.67, 0.629], [-6.294, 1.78, 0.629], [-7.553, 6.231, 0.629], [-2.518, 0.0, 1.888], [-3.777, 4.451, 1.888], [-2.518, 3.561, 1.888], [-3.777, 0.89, 1.888], [0.0, 0.0, 1.888], [-1.259, 4.451, 1.888], [0.0, 3.561, 1.888], [-1.259, 0.89, 1.888], [-5.036, 0.0, 1.888], [-6.294, 4.451, 1.888], [-5.036, 3.561, 1.888], [-6.294, 0.89, 1.888], [-1.259, 1.78, 3.147], [-2.518, 6.231, 3.147], [-1.259, 5.341, 3.147], [-2.518, 2.67, 3.147], [-6.294, 1.78, 3.147], [-7.553, 6.231, 3.147], [-6.294, 5.341, 3.147], [-7.553, 2.67, 3.147], [-3.777, 1.78, 3.147], [-5.036, 6.231, 3.147], [-3.777, 5.341, 3.147], [-5.036, 2.67, 3.147], [-2.515, 3.562, 4.401], [-3.777, 4.45, 4.403], [-2.516, 0.0, 4.402], [-1.255, 4.452, 4.405], [-3.775, 0.89, 4.404], [-7.552, 3.559, 4.409], [-5.037, 0.003, 4.406], [0.001, -0.002, 4.41], [-1.256, 0.89, 4.403], [-6.296, 4.45, 4.411], [-5.038, 3.562, 4.408], [-6.297, 0.889, 4.41], [-2.517, 2.67, 5.654], [-1.257, 5.346, 5.659], [-2.521, 6.231, 5.656], [-5.036, 6.236, 5.67], [-3.782, 5.34, 5.66], [-7.547, 6.229, 5.673], [-3.78, 1.782, 5.659], [-1.254, 1.781, 5.659], [-7.547, 2.668, 5.672], [-5.037, 2.674, 5.673], [-6.289, 5.342, 5.674], [-6.29, 1.78, 5.674], [-2.516, 3.563, 6.907], [-3.779, 0.893, 6.912], [-1.255, 4.453, 6.91], [-2.52, 0.004, 6.909], [-3.778, 4.45, 6.912], [-1.255, 0.888, 6.91], [-7.547, 7.122, 6.935], [-5.038, 3.562, 6.937], [-5.037, 7.122, 6.937], [0.002, 3.558, 6.937], [-6.296, 4.447, 6.943], [-6.292, 0.888, 6.945], [-2.519, 2.66, 8.154], [-3.779, 1.791, 8.176], [-3.775, 5.352, 8.172], [-1.257, 5.35, 8.174], [-2.515, 6.221, 8.153], [-1.26, 1.79, 8.17], [-5.037, 2.651, 8.215], [-7.552, 6.212, 8.214], [-0.001, 2.649, 8.216], [-5.035, 6.211, 8.215], [-6.294, 5.337, 8.232], [-6.295, 1.777, 8.233], [-3.761, 4.423, 9.36], [-3.761, 0.86, 9.361], [-1.276, 4.422, 9.362], [-1.273, 0.863, 9.36], [-2.519, 3.604, 9.363], [-2.516, 0.044, 9.362], [-0.018, 0.019, 9.432], [-5.016, 3.58, 9.432], [-0.018, 3.581, 9.432], [-5.018, 0.02, 9.432], [-6.294, 4.388, 9.494], [-6.295, 0.829, 9.495], [-2.517, 2.624, 11.096], [-2.517, 6.186, 11.096], [-4.68, 4.689, 11.413], [-0.356, 4.689, 11.412], [-0.356, 1.128, 11.412], [-4.68, 1.128, 11.414], [-6.293, 6.459, 12.632], [-6.293, 2.899, 12.632], [-4.25, 2.939, 13.872], [-4.251, 6.499, 13.872], [-0.776, 2.938, 13.877], [-0.776, 6.499, 13.877], [-6.285, 1.142, 14.925], [-6.285, 4.703, 14.925], [-2.516, 1.143, 14.945], [-2.516, 4.703, 14.945], [-4.41, 1.151, 17.131], [-4.41, 4.712, 17.131], [-0.618, 1.149, 17.144], [-0.618, 4.709, 17.144], [-6.299, 2.927, 17.157], [-6.299, 6.488, 17.157], [-2.506, 2.924, 17.169], [-2.506, 6.484, 17.169], [-4.399, 2.934, 19.354], [-4.399, 6.495, 19.354], [-0.631, 2.935, 19.376], [-0.631, 6.495, 19.376]]}}], "notes_on_the_results": {"notes": ["the search could add or remove atoms at the chemical potentials given, as if from a reservoir, and the interface energy includes what that gained; had the two crystals been their only source, with pure elements left over, the same cells would give 4.06 J/m², or less if those elements reacted in turn"]}, "run_times": ["structure search with the learned potential PET-MAD, 4 runs (184 to 220 atoms): 1,120 to 1,650 s each on 16 vCPUs (AMD EPYC, Intel Xeon).", "r²SCAN relaxation in our DFT code, 2 runs (196 to 220 atoms): 281 to 355 s each on 16 vCPUs (AMD EPYC).", "r²SCAN single point in our DFT code (196 atoms): 399 s on 16 vCPUs (Intel Xeon).", "r²SCAN single point in our DFT code (220 atoms): 296 s on 16 vCPUs (Intel Xeon)."]}